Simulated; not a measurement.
{"formula": "CuAl2", "space_group": "I4/mcm", "property": "shifts of the vibrations at Γ with pressure", "method": {"name": "harmonic modes at Γ, from force constants by perturbation theory in r²SCAN, in cells with 2% less and more volume, with the shape and atoms relaxed", "program": "The DFT code, with our own scripts for the modes and their slopes", "known_error": "In our only test on a metal, Sb, the slope was nearly twice the measured one, while in 14 insulators without moments, half of 62 measured slopes, all under 10 cm⁻¹ per GPa, were met within 0.4."}, "notes": ["A Grüneisen parameter is −d ln ν/d ln V, and a slope is that times the frequency over the bulk modulus, both at zero pressure and 0 K.", "In our tests, two codes' Grüneisen parameters differed by up to 0.15 for lines above 170 cm⁻¹, and mostly by up to 0.4 for those from 90 to 150, and none under 90 was compared. For a line near 90 cm⁻¹ that pressure softens fast, they were −5.9 and −4.4.", "The k-points can move a metal's low modes far: in our tests a denser mesh raised one by half in one metal, and made a large imaginary one real in another.", "The remaining notes are on the crystal's structure and ground state.", "A real form can lie above another if it is made at high pressure or temperature. DFT can also misrank two forms, as r²SCAN puts rutile above anatase, and hcp Co above bcc."], "caution": "Some of these results are doubtful; see the notes after them.", "structure": {"cell": {"a": 5.997, "c": 4.805}, "sites": [["Cu", "4a", 0, 0, 0.25], ["Al", "8h", 0.1593, 0.6593, 0]], "relaxed_in": "r²SCAN", "starting_structure": "a measured one from the Crystallography Open Database"}, "values": {"highest_mode_slope_cm-1_per_GPa": 5.6, "highest_mode_gruneisen_parameter": 1.93, "least_gruneisen_parameter_of_modes_from_50_cm-1": 1.3, "modes": [{"frequency_cm-1": 148, "symmetry": "Eu", "allowed_in": "infrared", "gruneisen_parameter": 1.8, "slope_cm-1_per_GPa": 2.3, "kinetic_energy_and_motion": "Al 81%, Cu 19%"}, {"frequency_cm-1": 151, "symmetry": "Eg", "allowed_in": "Raman", "gruneisen_parameter": 1.3, "slope_cm-1_per_GPa": 1.7, "kinetic_energy_and_motion": "Cu 91%"}, {"frequency_cm-1": 188, "symmetry": "B1u", "allowed_in": "neither Raman nor infrared", "gruneisen_parameter": 2.43, "slope_cm-1_per_GPa": 4.0, "kinetic_energy_and_motion": "Al 100%"}, {"frequency_cm-1": 200, "symmetry": "A2u", "allowed_in": "infrared", "gruneisen_parameter": 1.52, "slope_cm-1_per_GPa": 2.7, "kinetic_energy_and_motion": "Al 54%, Cu 46%"}, {"frequency_cm-1": 223, "symmetry": "A2g", "allowed_in": "neither Raman nor infrared", "gruneisen_parameter": 1.6, "slope_cm-1_per_GPa": 3.1, "kinetic_energy_and_motion": "Al 64%, Cu 36%"}, {"frequency_cm-1": 260, "symmetry": "B1g", "allowed_in": "Raman", "gruneisen_parameter": 1.9, "slope_cm-1_per_GPa": 4.3, "kinetic_energy_and_motion": "Al 100%"}, {"frequency_cm-1": 269, "symmetry": "Eg", "allowed_in": "Raman", "gruneisen_parameter": 1.85, "slope_cm-1_per_GPa": 4.4, "kinetic_energy_and_motion": "Al 91%"}, {"frequency_cm-1": 278, "symmetry": "B2g", "allowed_in": "Raman", "gruneisen_parameter": 2.18, "slope_cm-1_per_GPa": 5.3, "kinetic_energy_and_motion": "Al 100%"}, {"frequency_cm-1": 293, "symmetry": "A1g", "allowed_in": "Raman", "gruneisen_parameter": 2.09, "slope_cm-1_per_GPa": 5.4, "kinetic_energy_and_motion": "Al 100%"}, {"frequency_cm-1": 305, "symmetry": "Eu", "allowed_in": "infrared", "gruneisen_parameter": 1.96, "slope_cm-1_per_GPa": 5.2, "kinetic_energy_and_motion": "Al 73%, Cu 27%"}, {"frequency_cm-1": 333, "symmetry": "A2g", "allowed_in": "neither Raman nor infrared", "gruneisen_parameter": 1.93, "slope_cm-1_per_GPa": 5.6, "kinetic_energy_and_motion": "Cu 64%, Al 36%"}], "bulk_modulus_GPa": 114, "percent_change_of_axes_for_1_percent_of_volume": {"a": 0.33, "c": 0.35}}, "measured": ["Measured: bulk modulus 113.4 GPa (4.2 K, ultrasonic pulse-echo).", "Measured: bulk modulus 117 GPa (powder, equation of state fit)."], "ground_state": {"method": "r²SCAN", "program": "dft", "energy_above_hull_meV_per_atom": 52, "magnetic_order": "none"}, "notes_on_the_results": {"notes": ["If it's really a metal, free electrons largely hide the infrared lines.", "A separate calculation of its harmonic spectrum, by frozen waves, found no imaginary mode at its own wavevectors.", "The remaining notes are on the crystal's structure and ground state.", "The crystal lies 52 meV per atom above another structure of this formula, one from the Materials Project in space group Fm-3m."]}, "run_times": {"this_property": ["r²SCAN relaxation in a fixed cell, 7 runs (6 atoms, 10×10×10 k-mesh): from 3 s to 8 s (both of those: 1 step) on 16 vCPUs, summing to 30 s.", "r²SCAN DFPT Γ-point phonons with their ground state, 3 runs (6 atoms, 10×10×10 k-mesh): 48 to 53 s each on 16 vCPUs (AMD EPYC), summing to 2.5 min.", "Together these used 49 vCPU-minutes."]}}